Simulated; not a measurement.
{"formula": "Co8O2(TeO6)(AsO4)2", "space_group": "P2_1/c", "property": "a calculation that gave no result", "of": {"calculation": "the dielectric response"}, "method": {"name": "the dielectric response, for the crystal as relaxed in r²SCAN+U (U = 2.3 eV on Co)", "program": "dft"}, "notes": ["Perturbation theory here doesn't take r²SCAN+U with spin. So this calculation moves atoms for the vibrations and the Born charges, and takes the electronic permittivity from HSE06, or failing that from PBEsol. It also repeats the whole in PBEsol, for comparison.", "The remaining notes are on the crystal's structure and ground state.", "The crystal's structure is within 0.1 Å of space group Cmce.", "In our tests on oxides, the gap in r²SCAN with a U missed measured ones by 0.5 eV on average, and was about as often too wide as too narrow.", "r²SCAN+U can choose the wrong magnetic order, or give one to a crystal that really has none.", "With a U, an order of the d orbitals can distort a crystal far more than it really does."], "structure": {"cell": {"a": 12.238, "b": 8.494, "c": 6.033, "beta": 104.05}, "sites": [["Co", "4e", 0.1153, 0.1268, 0.555], ["Co", "4e", 0.1494, 0.7458, 0.3229], ["Co", "4e", 0.2721, 0.0272, 0.1353], ["Co", "4e", 0.3877, 0.7497, 0.9419], ["As", "4e", 0.3797, 0.1086, 0.6882], ["Te", "2a", 0, 0, 0], ["O", "4e", 0.0172, 0.7274, 0.5099], ["O", "4e", 0.1165, 0.0041, 0.8333], ["O", "4e", 0.1186, 0.0063, 0.2777], ["O", "4e", 0.2619, 0.7181, 0.6285], ["O", "4e", 0.2632, 0.23, 0.6297], ["O", "4e", 0.3717, 0.5054, 0.4127], ["O", "4e", 0.3729, 0.505, 0.9561], ["O", "4e", 0.4929, 0.2273, 0.7467]], "relaxed_in": "r²SCAN+U (U = 2.3 eV on Co)", "starting_structure": "a measured one from the Crystallography Open Database"}, "ground_state": {"method": "r²SCAN+U", "program": "dft", "energy_above_hull_meV_per_atom": 0, "magnetic_order": "antiferromagnetic"}, "notes_on_the_results": {"notes": ["It was stopped before it finished.", "The remaining notes are on the crystal's structure and ground state.", "The crystal's relaxation began in space group Cmce with 54 atoms in the primitive cell, and didn't keep that symmetry."]}, "run_times": {"this_calculation": ["r²SCAN+U finite-difference Γ-point phonons with their ground state, unfinished (54 atoms, 30 k-points, spin-polarised): 5.0 h on 16 vCPUs (Intel Xeon)."]}}